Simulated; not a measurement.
{"formula": "Sc6RhAl3", "space_group": "P2_1/m", "property": "magnetic ground state among collinear orders", "method": {"name": "r²SCAN", "program": "dft", "known_error": "On metals with no moment on V to Ni or in an f shell in our tests, it told rightly whether a magnet has a net moment or is an antiferromagnet in 4 of 7, gave moments to 7 of 18 that have no magnetic order, and made weak magnets' moments several times too large. Its competing phases and elements may have used any of our builds. Put on one zero, their energies agreed within 0.13 meV per atom in nine of ten, but about one magnetic run in fifty ended in another state."}, "notes": ["The moments are spins alone, and a site's is that within a sphere whose radius is about 0.4 of its atom's shortest bond.", "A label such as Sc1 counts that element's sites, in the structure's order."], "caution": "Some of these results are doubtful; see the notes after them.", "values": {"magnetic_order": "antiferromagnetic", "kind_of_order_is_decided_in_this_method": false, "net_moment_μB_per_formula_unit": 0.0, "site_moments_μB": {"Sc1": [0.13, -0.13], "Sc3": [0.29, -0.29], "Sc4": [0.12, -0.12], "Sc5": [0.04, -0.04], "Sc6": [0.07, -0.07]}, "list_of_orders": [{"order": "the ground state's order (spins opposed in all of the Sc3–Sc3 pairs at 8.03 Å and none at 8.22 Å)", "energy_meV_per_magnetic_atom": -1.6}, {"order": "spins opposed in all of the Sc3–Sc3 pairs at 8.03 Å and all at 8.22 Å", "energy_meV_per_magnetic_atom": -1.6}, {"order": "parallel spins", "energy_meV_per_magnetic_atom": 0}, {"order": "spins opposed in none of the Sc3–Sc3 pairs at 8.03 Å and all at 8.22 Å", "energy_meV_per_magnetic_atom": 1.3}]}, "structure": {"cell": {"a": 8.308, "b": 4.814, "c": 10.478, "beta": 109.01}, "sites": [["Sc", "2e", 0.0408, 0.25, 0.4183], ["Sc", "2e", 0.2662, 0.25, 0.0033], ["Sc", "2e", 0.3646, 0.25, 0.3373], ["Sc", "2e", 0.4002, 0.25, 0.638], ["Sc", "2e", 0.6544, 0.25, 0.1887], ["Sc", "2e", 0.8245, 0.25, 0.8342], ["Rh", "2e", 0.5434, 0.25, 0.9088], ["Al", "2e", 0.0982, 0.25, 0.7163], ["Al", "2e", 0.7295, 0.25, 0.5265], ["Al", "2e", 0.9767, 0.25, 0.1246]], "relaxed_in": "r²SCAN", "starting_structure": "a calculated one from the Alexandria database"}, "ground_state": {"method": "r²SCAN", "program": "dft", "energy_above_hull_meV_per_atom": 48}, "notes_on_the_results": {"notes": ["By their coarse meshes of k-points, the list's energies can be several meV off.", "The magnetic order is undecided, since the lowest states are too close to rank with confidence. One of them has a net moment of 0.9 μB per formula unit, and the values are for another. Spins are parallel out to 7.99 Å, and opposed in all of the Sc3–Sc3 pairs at 8.03 Å and in none at 8.22 Å. The spins form (001) layers 3.2 to 6.7 Å apart, two up and two down. DFT often gives a metal weak moments that the real one lacks, so this one's may not be real.", "This is the lowest state found from ten collinear starts. The list's distances and energies, per magnetic atom, are from rougher runs with fewer k-points, on the structure relaxed from parallel spins. With the full k-points, and relaxed only where that promised a gain, this state lies 1.2 meV per magnetic atom below parallel spins. Relaxing this order promised next to no gain, so its structure is the one to which the parallel start relaxed. The list leaves out the state without moments, which lies at +4.6. The atoms that count as magnetic here are 1/6 of the Sc."]}}